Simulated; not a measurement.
{"formula": "Ba2Sb2Se5", "space_group": "P2_1", "property": "Mössbauer parameters", "of": {"nucleus": "121Sb"}, "method": {"name": "r²SCAN+rVV10", "program": "dft", "known_error": "In our tests its isomer shifts missed 16 measured ones by 0.5 mm/s on average, and its quadrupole couplings missed 83 measured ones of various elements, three of them Sb's, by 10% in the median."}, "notes": ["The parameters are for atoms at rest. Velocities are for the γ ray of 37.13 keV. The coupling is eQVzz, for the ground level's tabulated quadrupole moment Q of −543 mb (Stone, IAEA, INDC(NDS)-0833, 2021). A site's number counts its element's sites in the structure's order.", "The isomer shift is against InSb, from the density at the nucleus by a straight line that is fitted to the measured shifts of 16 sites. In our tests that line put InSb itself at +0.47 mm/s, and not at zero. How well it ranks similar crystals hasn't been tested.", "Spin–orbit coupling is left out, which can move the gradients at and beside Sb. In our tests it moved some heavy elements' by next to nothing, and Bi's in Bi₂Se₃ by over half.", "The remaining notes are on the crystal's structure and ground state.", "The gap in r²SCAN+rVV10 is typically 20 to 30% too narrow, by our tests."], "structure": {"cell": {"a": 9.585, "b": 12.673, "c": 10.418, "beta": 116.89}, "sites": [["Ba", "2a", 0.0758, 0, 0.155], ["Ba", "2a", 0.1693, 0.3467, 0.3517], ["Ba", "2a", 0.3136, 0.8438, 0.6443], ["Ba", "2a", 0.4203, 0.5094, 0.8547], ["Sb", "2a", 0.1381, 0.1935, 0.7445], ["Sb", "2a", 0.2513, 0.6606, 0.2457], ["Sb", "2a", 0.2814, 0.774, 0.9965], ["Sb", "2a", 0.4673, 0.0767, 0.4906], ["Se", "2a", 0.0293, 0.2341, 0.9407], ["Se", "2a", 0.077, 0.3776, 0.6291], ["Se", "2a", 0.1275, 0.6762, 0.759], ["Se", "2a", 0.1482, 0.6066, 0.4349], ["Se", "2a", 0.2007, 0.9605, 0.8949], ["Se", "2a", 0.2156, 0.0881, 0.5143], ["Se", "2a", 0.2808, 0.484, 0.1323], ["Se", "2a", 0.3824, 0.177, 0.2581], ["Se", "2a", 0.4438, 0.8876, 0.3857], ["Se", "2a", 0.4481, 0.269, 0.9936]], "relaxed_in": "r²SCAN+rVV10", "starting_structure": "a guess, made by putting other elements into another crystal's structure, and relaxing or resizing it with learned potentials"}, "values": {"sites": {"Sb1": {"isomer_shift_mm_per_s": -5.93, "quadrupole_coupling_mm_per_s": 9.52, "Vzz_1e21_V_per_m2": -21.7, "asymmetry": 0.31, "Vzz_axis": "at 18° to its shortest bond (to Se)"}, "Sb2": {"isomer_shift_mm_per_s": -4.67, "quadrupole_coupling_mm_per_s": 5.71, "Vzz_1e21_V_per_m2": -13.0, "asymmetry": 0.67, "Vzz_axis": "at 51° to its shortest bond (to Se)"}, "Sb3": {"isomer_shift_mm_per_s": -2.62, "quadrupole_coupling_mm_per_s": 8.22, "Vzz_1e21_V_per_m2": -18.7, "asymmetry": 0.14, "Vzz_axis": "at 63° to its shortest bond (to Se)"}, "Sb4": {"isomer_shift_mm_per_s": -2.44, "quadrupole_coupling_mm_per_s": 8.65, "Vzz_1e21_V_per_m2": -19.7, "asymmetry": 0.25, "Vzz_axis": "at 50° to its shortest bond (to Se)"}}, "mean_isomer_shift_mm_per_s": -3.91}, "ground_state": {"method": "r²SCAN+rVV10", "program": "dft", "energy_above_hull_meV_per_atom": 3, "magnetic_order": "none"}, "notes_on_the_results": {"notes": ["By Löwdin's projections, Sb1's valence shell holds 1.86 s and 2.48 p electrons, of which the p orbital along the axis of Vzz holds 0.91 electrons, and the two across it 0.78 each on average; Sb3's valence shell holds 1.68 s and 2.71 p electrons, of which the p orbital along the axis of Vzz holds 1.04 electrons, and the two across it 0.84 each on average; Sb4's valence shell holds 1.67 s and 2.72 p electrons, of which the p orbital along the axis of Vzz holds 1.04 electrons, and the two across it 0.84 each on average. These counts move charge from anions to cations, so they compare only between sites with like neighbours, and to about 0.03 electron. In our tests an imbalance of under 0.2 electron followed the gradient poorly. In a few test crystals an s electron was worth about −19 mm/s of shift, and a p electron +1."]}, "run_times": {"this_property": ["r²SCAN+rVV10 single point with electric field gradients (36 atoms, 40 k-points): 3.3 min on 16 vCPUs (Intel Xeon).", "r²SCAN+rVV10 single point (36 atoms, 40 k-points): 3.2 min on 16 vCPUs (Intel Xeon).", "Together these used 1.7 vCPU-hours."]}}